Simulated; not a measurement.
{"material": "amorphous Ge₀.₉Ga₀.₁O₁.₉₅ on monolayer WSe₂", "family": "amorphous insulators on monolayer channels", "design": {"channel": "WSe2", "host": "Ge", "guest": "Ga", "share": 0.1, "nitrogen": 0}, "what": "one periodic stack of amorphous Ge₀.₉Ga₀.₁O₁.₉₅ and monolayer WSe₂, with two interfaces", "formula": "Ga4W12Ge40H8O90Se24", "method": "A stack is periodic, with one perfect trigonal prismatic sheet of 12 formula units between the two faces of a film of the insulator. The film was melted and quenched alone by the learned potential PET-MAD, with every mass set to 25 u, and four hydrogens on each face, which extra anions balance (two H₂O in an oxide). Restraints kept it within 21 Å, the anions apart, and each hydrogen on an anion near its face. That potential, with D3's dispersion, laid the sheet on the film and set the stack's height. Then r²SCAN+rVV10 relaxed its atoms for up to about eight steps at Γ, and r²SCAN at one other k-point lined up the sheet and the film's middle by the potentials at their atoms. The insulator's edges are medians over 6 cells of the glass alone, which PET-MAD quenched and r²SCAN relaxed. They are from PBE0 with 1/ε∞ of exact exchange, in one snapshot of PET-MAD's zero-point and 300 K vibrations. The sheet is cut from the 2H crystal, as r²SCAN+rVV10 relaxes that. Its edges are the free sheet's in HSE06, each moved as spin–orbit coupling moves r²SCAN's. The code is our DFT code, but for the crystal, the spin–orbit shifts and the glass's ε∞, which are VASP's.", "check_against_measurements": {"summary": "This method failed its check, against 20 barriers for holes by photoemission on MoS₂ and WS₂ of one or more layers. A change of insulator was 1.31 eV off (root mean square), where 0.5 was allowed and predicting no change gives 1.28. The values were 1.0 eV off, and the worst, one each of TiO₂ and ZnO, 2.5 eV. Three changes of channel on silica were 0.95 eV off, against 0.57. Six conduction edges by internal photoemission were from 0.4 eV too low to 1.4 eV too high. These figures are from before hydrogen was tethered to the anions in the melt. The channel's gap, which the barrier for electrons subtracts, is unchecked, as are the density, the permittivity and the bonds.", "properties": {}}, "caveats": ["The barriers rest on the dipoles of the film's faces, which the potential and the assumed amount of hydrogen set, and the standard errors leave that out. The potential feels no long-range field, and nothing keeps a film unpolarised. So a stack's barriers are for the film's middle, between faces whose own can differ by 2 eV. An insulator that is grown on a sheet may meet it quite differently, and its screening of the sheet's gap isn't included.", "A stack has a gap if r²SCAN gives it over 0.3 eV at its one k-point. The others are averaged in, and the mean is unsound if they are the majority.", "By our own rule, a cell is partly crystallised if its cations' strongest Bragg peak is over half a perfect crystal's. Glassy ones have 0.15 to 0.4 of it, and some lie between.", "The hybrid's gaps of these glasses can miss those of real films by about 2 eV either way. Silica's is 9.9 eV against a measured 8.9 (Afanas'ev and Stesmans, 2000).", "The quick quench leaves defects in some films, such as molecules of water, or silicon with under four anions."], "this_stack": {"electron_barrier_ev": -0.363, "hole_barrier_ev": 5.226, "r2scan_gap_at_one_k_point_ev": 1.128}, "mean_of_all_stacks": {"electron_barrier_ev": -0.31, "hole_barrier_ev": 5.174, "percent_with_a_gap": 93.75}, "partly_crystallised": false, "strongest_bragg_peak_of_the_cations": 0.152, "closest_pair_across_without_hydrogen": {"atoms": "Se–O", "angstrom": 3.03}, "hydrogens_on_no_anion": 0, "quench_ps": 15.0, "structure_from_learned_potential": {"lattice_angstrom": [[11.424, 0.0, 0.0], [-5.712, 9.894, 0.0], [0.0, 0.0, 27.963]], "sites_fractional": [["W", 0.1452, 0.6674, 0.0604], ["Se", 0.8128, 0.3343, 0.0005], ["Se", 0.8133, 0.3358, 0.1194], ["W", 0.3125, 0.0019, 0.0604], ["Se", 0.9795, 0.6679, 0.0004], ["Se", 0.9776, 0.6682, 0.1184], ["W", 0.1459, 0.1679, 0.0598], ["Se", 0.8124, 0.835, 0.0001], ["Se", 0.8131, 0.8349, 0.1193], ["W", 0.3129, 0.5007, 0.0596], ["Se", 0.9793, 0.1677, 0.0002], ["Se", 0.9795, 0.1681, 0.1194], ["W", 0.4794, 0.835, 0.0603], ["Se", 0.1458, 0.5015, 0.0006], ["Se", 0.146, 0.5001, 0.1188], ["W", 0.4796, 0.3353, 0.0598], ["Se", 0.147, 0.0018, 0.0003], ["Se", 0.1452, 0.0015, 0.1194], ["W", 0.6464, 0.6684, 0.0598], ["Se", 0.313, 0.3344, 0.0002], ["Se", 0.3125, 0.3346, 0.1192], ["W", 0.8126, 0.0012, 0.0599], ["Se", 0.4794, 0.6688, 0.0004], ["Se", 0.4795, 0.6674, 0.119], ["W", 0.6468, 0.1684, 0.0601], ["Se", 0.3113, 0.8339, 0.002], ["Se", 0.3118, 0.8344, 0.1198], ["W", 0.8116, 0.501, 0.0596], ["Se", 0.4799, 0.1677, 0.0007], ["Se", 0.4802, 0.1692, 0.1195], ["W", 0.979, 0.8357, 0.0595], ["Se", 0.6458, 0.5022, 0.0004], ["Se", 0.6458, 0.5014, 0.1191], ["W", 0.9789, 0.3338, 0.0599], ["Se", 0.6456, 0.0011, 0.0006], ["Se", 0.6464, 0.0018, 0.1196], ["O", 0.128, 0.3738, 0.4959], ["Ge", 0.1489, 0.8838, 0.3729], ["O", 0.279, 0.7202, 0.567], ["O", 0.9798, 0.3607, 0.7906], ["O", 0.0804, 0.8859, 0.7574], ["O", 0.908, 0.5253, 0.851], ["O", 0.0073, 0.8014, 0.4124], ["O", 0.398, 0.1621, 0.7722], ["Ge", 0.4477, 0.8414, 0.7528], ["O", 0.8587, 0.729, 0.4931], ["Ge", 0.2651, 0.485, 0.8418], ["O", 0.4487, 0.5257, 0.3719], ["O", 0.8207, 0.157, 0.6863], ["O", 0.3929, 0.1725, 0.6184], ["O", 0.9763, 0.0612, 0.6388], ["Ge", 0.226, 0.4102, 0.445], ["Ge", 0.5583, 0.8628, 0.3304], ["Ge", 0.6398, 0.5544, 0.6436], ["O", 0.1878, 0.3718, 0.8895], ["O", 0.6354, 0.9855, 0.4408], ["O", 0.2803, 0.3137, 0.668], ["O", 0.6707, 0.8291, 0.8728], ["O", 0.1777, 0.2626, 0.4121], ["O", 0.1781, 0.7412, 0.3862], ["O", 0.8006, 0.6747, 0.6263], ["O", 0.0942, 0.3379, 0.6081], ["O", 0.0379, 0.6176, 0.7602], ["O", 0.672, 0.3735, 0.9055], ["O", 0.927, 0.1369, 0.5441], ["O", 0.5359, 0.8267, 0.6221], ["Ge", 0.2081, 0.1648, 0.372], ["Ge", 0.2106, 0.4157, 0.654], ["Ga", 0.7175, 0.1748, 0.3208], ["O", 0.8388, 0.9169, 0.7194], ["O", 0.697, 0.2811, 0.278], ["Ge", 0.1581, 0.7601, 0.5472], ["O", 0.0071, 0.7925, 0.2257], ["O", 0.8937, 0.52, 0.4478], ["Ge", 0.044, 0.1721, 0.5903], ["O", 0.7213, 0.4728, 0.5314], ["Ge", 0.6637, 0.1076, 0.7118], ["O", 0.6733, 0.1823, 0.7671], ["O", 0.8798, 0.2234, 0.4516], ["Ge", 0.9488, 0.6196, 0.2392], ["O", 0.6439, 0.5045, 0.4367], ["O", 0.3405, 0.5706, 0.6344], ["O", 0.3938, 0.688, 0.7229], ["O", 0.3447, 0.9023, 0.7342], ["Ge", 0.7353, 0.4758, 0.8545], ["Ge", 0.7011, 0.8846, 0.4256], ["Ge", 0.7777, 0.5538, 0.4769], ["O", 0.2561, 0.0454, 0.3943], ["O", 0.1007, 0.0082, 0.4862], ["Ga", 0.4481, 0.4254, 0.3192], ["Ge", 0.7749, 0.3783, 0.5654], ["O", 0.8853, 0.8975, 0.2841], ["Ge", 0.0937, 0.3368, 0.7553], ["O", 0.6062, 0.7245, 0.4474], ["O", 0.6235, 0.4801, 0.3113], ["O", 0.2466, 0.6079, 0.3122], ["O", 0.8181, 0.4464, 0.6239], ["O", 0.7778, 0.5177, 0.2215], ["Ge", 0.9173, 0.0774, 0.6947], ["O", 0.4706, 0.8587, 0.8146], ["Ge", 0.4668, 0.7021, 0.6666], ["Ge", 0.5256, 0.5559, 0.4276], ["O", 0.9998, 0.6454, 0.5696], ["O", 0.318, 0.6589, 0.2193], ["O", 0.1282, 0.4337, 0.7032], ["Ge", 0.3693, 0.6126, 0.2719], ["Ge", 0.5555, 0.2142, 0.796], ["O", 0.0367, 0.1698, 0.7389], ["Ge", 0.2142, 0.0575, 0.5349], ["Ge", 0.3863, 0.0568, 0.6626], ["O", 0.7156, 0.8938, 0.3601], ["O", 0.1872, 0.5869, 0.8374], ["O", 0.6304, 0.2234, 0.5756], ["Ge", 0.2633, 0.9891, 0.7594], ["O", 0.4926, 0.9667, 0.5409], ["O", 0.8695, 0.1617, 0.3136], ["Ge", 0.9594, 0.8754, 0.4611], ["O", 0.5602, 0.1403, 0.6766], ["O", 0.2602, 0.0484, 0.6987], ["Ga", 0.8905, 0.0281, 0.3316], ["Ge", 0.7333, 0.4451, 0.2816], ["O", 0.6103, 0.6756, 0.6806], ["O", 0.1492, 0.0758, 0.2471], ["Ge", 0.6096, 0.6775, 0.8414], ["Ge", 0.5249, 0.1306, 0.528], ["O", 0.1645, 0.7642, 0.4856], ["O", 0.4003, 0.8899, 0.9047], ["Ge", 0.9553, 0.2741, 0.5073], ["O", 0.6275, 0.2058, 0.4783], ["O", 0.181, 0.9156, 0.568], ["Ge", 0.9985, 0.7281, 0.7313], ["O", 0.6021, 0.9336, 0.7223], ["O", 0.5089, 0.47, 0.6014], ["Ge", 0.4225, 0.8612, 0.5903], ["O", 0.3488, 0.9061, 0.6355], ["O", 0.82, 0.6637, 0.7337], ["O", 0.7147, 0.6168, 0.8611], ["Ge", 0.0505, 0.9151, 0.2696], ["O", 0.9101, 0.3773, 0.5379], ["O", 0.3184, 0.2463, 0.3259], ["Ge", 0.4069, 0.9516, 0.8472], ["O", 0.697, 0.2231, 0.3812], ["Ge", 0.9242, 0.6233, 0.6252], ["O", 0.0487, 0.0395, 0.3502], ["O", 0.3747, 0.4671, 0.2678], ["O", 0.2604, 0.9305, 0.8219], ["Ga", 0.0566, 0.6616, 0.439], ["O", 0.1266, 0.8607, 0.312], ["O", 0.1857, 0.1707, 0.5675], ["O", 0.5338, 0.7449, 0.2865], ["O", 0.8726, 0.9518, 0.4381], ["O", 0.4377, 0.5765, 0.8554], ["O", 0.6222, 0.7115, 0.7793], ["O", 0.6394, 0.3885, 0.8047], ["O", 0.0491, 0.5671, 0.2104], ["O", 0.5315, 0.1252, 0.8513], ["O", 0.3889, 0.4753, 0.4672], ["O", 0.5668, 0.005, 0.3097], ["O", 0.2411, 0.3921, 0.7897], ["O", 0.0356, 0.7091, 0.6713], ["O", 0.9054, 0.5693, 0.2998], ["Ge", 0.7106, 0.1641, 0.4353], ["O", 0.4435, 0.7852, 0.3784], ["O", 0.1981, 0.535, 0.4153], ["Ge", 0.7317, 0.7512, 0.7317], ["O", 0.3797, 0.1387, 0.5136], ["O", 0.5684, 0.4107, 0.6811], ["Ge", 0.0246, 0.5245, 0.8106], ["Ge", 0.2761, 0.6592, 0.3713], ["Ge", 0.4239, 0.3258, 0.6412], ["H", 0.2104, 0.1407, 0.2709], ["H", 0.3716, 0.6608, 0.1921], ["H", 0.1454, 0.6138, 0.2177], ["H", 0.8056, 0.8108, 0.2783], ["H", 0.6304, 0.8774, 0.8581], ["H", 0.6237, 0.279, 0.8958], ["H", 0.1755, 0.417, 0.9165], ["H", 0.3871, 0.7998, 0.9024]]}, "structure_after_r2scan": {"lattice_angstrom": [[11.424, 0.0, 0.0], [-5.712, 9.894, 0.0], [0.0, 0.0, 27.963]], "sites_fractional": [["W", 0.0851, 0.6141, 0.0584], ["Se", 0.7523, 0.2811, 0.999], ["Se", 0.7532, 0.2823, 0.1185], ["W", 0.2527, 0.9491, 0.0582], ["Se", 0.9183, 0.6146, 0.9985], ["Se", 0.919, 0.6155, 0.1174], ["W", 0.0864, 0.1155, 0.0581], ["Se", 0.753, 0.782, 0.9986], ["Se", 0.7538, 0.7819, 0.1184], ["W", 0.2521, 0.4472, 0.0578], ["Se", 0.9188, 0.1145, 0.9986], ["Se", 0.9198, 0.1152, 0.1182], ["W", 0.4196, 0.7828, 0.0583], ["Se", 0.0853, 0.4478, 0.9984], ["Se", 0.0864, 0.4476, 0.1177], ["W", 0.4196, 0.2825, 0.0586], ["Se", 0.0863, 0.949, 0.9983], ["Se", 0.0865, 0.9495, 0.1178], ["W", 0.5876, 0.6153, 0.0585], ["Se", 0.2533, 0.2813, 0.9983], ["Se", 0.2525, 0.2819, 0.1181], ["W", 0.7528, 0.9481, 0.0587], ["Se", 0.4204, 0.6158, 0.9986], ["Se", 0.4194, 0.6143, 0.1169], ["W", 0.5864, 0.115, 0.0588], ["Se", 0.2509, 0.7803, 0.9993], ["Se", 0.2516, 0.782, 0.1179], ["W", 0.7516, 0.448, 0.0584], ["Se", 0.4204, 0.116, 0.9988], ["Se", 0.4192, 0.1153, 0.1182], ["W", 0.9197, 0.7826, 0.0581], ["Se", 0.5856, 0.449, 0.9988], ["Se", 0.5862, 0.4484, 0.1186], ["W", 0.9191, 0.2812, 0.0584], ["Se", 0.5872, 0.949, 0.9991], ["Se", 0.586, 0.9482, 0.1185], ["O", 0.1446, 0.3966, 0.4961], ["Ge", 0.1615, 0.9001, 0.3722], ["O", 0.2929, 0.7332, 0.566], ["O", 0.9928, 0.3729, 0.789], ["O", 0.0978, 0.897, 0.7591], ["O", 0.9319, 0.5455, 0.8487], ["O", 0.0209, 0.8154, 0.4123], ["O", 0.4165, 0.1724, 0.7743], ["Ge", 0.4631, 0.8488, 0.7564], ["O", 0.8752, 0.7446, 0.494], ["Ge", 0.2832, 0.4982, 0.8391], ["O", 0.4626, 0.5409, 0.3739], ["O", 0.8288, 0.1578, 0.6831], ["O", 0.4031, 0.1775, 0.6191], ["O", 0.0015, 0.0836, 0.6367], ["Ge", 0.2435, 0.4286, 0.4455], ["Ge", 0.576, 0.8783, 0.3306], ["Ge", 0.6482, 0.5635, 0.6443], ["O", 0.2055, 0.3892, 0.8871], ["O", 0.6535, 0.0015, 0.4431], ["O", 0.292, 0.3229, 0.6671], ["O", 0.6852, 0.831, 0.8785], ["O", 0.192, 0.277, 0.4146], ["O", 0.194, 0.7583, 0.3859], ["O", 0.8083, 0.6843, 0.6265], ["O", 0.1193, 0.3596, 0.6049], ["O", 0.054, 0.6277, 0.7564], ["O", 0.694, 0.3991, 0.9037], ["O", 0.9481, 0.1547, 0.5424], ["O", 0.5485, 0.8393, 0.6241], ["Ge", 0.2253, 0.18, 0.3746], ["Ge", 0.2278, 0.4302, 0.6535], ["Ga", 0.7384, 0.1932, 0.3225], ["O", 0.8616, 0.9207, 0.7092], ["O", 0.7248, 0.3029, 0.2803], ["Ge", 0.1718, 0.7743, 0.547], ["O", 0.018, 0.8077, 0.2245], ["O", 0.9105, 0.5349, 0.4486], ["Ge", 0.0668, 0.1931, 0.5881], ["O", 0.7388, 0.4895, 0.5323], ["Ge", 0.6731, 0.106, 0.7101], ["O", 0.6802, 0.1727, 0.7664], ["O", 0.8975, 0.2424, 0.451], ["Ge", 0.9597, 0.6346, 0.238], ["O", 0.6606, 0.5206, 0.438], ["O", 0.3591, 0.5868, 0.6364], ["O", 0.4026, 0.6941, 0.7261], ["O", 0.3692, 0.9193, 0.7356], ["Ge", 0.7579, 0.491, 0.8512], ["Ge", 0.7164, 0.8992, 0.4266], ["Ge", 0.7955, 0.5699, 0.4777], ["O", 0.2733, 0.0591, 0.3953], ["O", 0.1179, 0.0231, 0.486], ["Ga", 0.464, 0.4414, 0.3207], ["Ge", 0.7908, 0.3942, 0.5663], ["O", 0.9053, 0.9137, 0.2866], ["Ge", 0.1051, 0.3447, 0.7546], ["O", 0.62, 0.7397, 0.4489], ["O", 0.638, 0.4887, 0.3167], ["O", 0.2645, 0.6243, 0.3131], ["O", 0.8368, 0.4625, 0.6247], ["O", 0.7859, 0.5325, 0.2238], ["Ge", 0.9336, 0.0882, 0.6921], ["O", 0.4863, 0.8678, 0.8177], ["Ge", 0.4818, 0.7183, 0.6702], ["Ge", 0.5418, 0.5714, 0.429], ["O", 0.0127, 0.6628, 0.5698], ["O", 0.3306, 0.6739, 0.2204], ["O", 0.1356, 0.4373, 0.7015], ["Ge", 0.3843, 0.6269, 0.2715], ["Ge", 0.5747, 0.2193, 0.7968], ["O", 0.0422, 0.1756, 0.7393], ["Ge", 0.2323, 0.0723, 0.5343], ["Ge", 0.3979, 0.0628, 0.6639], ["O", 0.7308, 0.9055, 0.3616], ["O", 0.2089, 0.6033, 0.8321], ["O", 0.6434, 0.2427, 0.5776], ["Ge", 0.2816, 1.0, 0.7615], ["O", 0.5115, 0.983, 0.5445], ["O", 0.8908, 0.1791, 0.3212], ["Ge", 0.9758, 0.8898, 0.4613], ["O", 0.5737, 0.1424, 0.674], ["O", 0.2766, 0.06, 0.7009], ["Ga", 0.9092, 0.0409, 0.3341], ["Ge", 0.7507, 0.4636, 0.284], ["O", 0.6208, 0.6838, 0.6826], ["O", 0.1649, 0.0934, 0.2479], ["Ge", 0.6285, 0.6929, 0.8407], ["Ge", 0.542, 0.1451, 0.5301], ["O", 0.176, 0.7789, 0.4855], ["O", 0.4078, 0.9006, 0.9078], ["Ge", 0.9724, 0.2925, 0.5066], ["O", 0.6503, 0.2216, 0.4819], ["O", 0.1975, 0.9308, 0.5678], ["Ge", 0.0127, 0.7417, 0.7317], ["O", 0.6124, 0.9312, 0.7209], ["O", 0.5196, 0.4766, 0.6014], ["Ge", 0.4342, 0.8712, 0.5919], ["O", 0.3537, 0.91, 0.6366], ["O", 0.8337, 0.6751, 0.7352], ["O", 0.7396, 0.6337, 0.8519], ["Ge", 0.0682, 0.9301, 0.2681], ["O", 0.9253, 0.3905, 0.5397], ["O", 0.3331, 0.2626, 0.3283], ["Ge", 0.4222, 0.9617, 0.8501], ["O", 0.7064, 0.2354, 0.3828], ["Ge", 0.9368, 0.6399, 0.6254], ["O", 0.0654, 0.0509, 0.3545], ["O", 0.3912, 0.4817, 0.2693], ["O", 0.2764, 0.9386, 0.8229], ["Ga", 0.073, 0.6758, 0.438], ["O", 0.1445, 0.8779, 0.3113], ["O", 0.2082, 0.1901, 0.5657], ["O", 0.5487, 0.7577, 0.2878], ["O", 0.8878, 0.9663, 0.4395], ["O", 0.4569, 0.5811, 0.8485], ["O", 0.6487, 0.7487, 0.78], ["O", 0.6695, 0.3941, 0.8015], ["O", 0.0614, 0.5821, 0.211], ["O", 0.5515, 0.1334, 0.8523], ["O", 0.405, 0.4906, 0.4687], ["O", 0.5923, 0.0231, 0.3091], ["O", 0.2539, 0.4005, 0.7873], ["O", 0.0483, 0.73, 0.6707], ["O", 0.9223, 0.5924, 0.3], ["Ge", 0.7264, 0.1792, 0.4363], ["O", 0.4608, 0.8067, 0.379], ["O", 0.2174, 0.555, 0.4162], ["Ge", 0.7492, 0.7664, 0.7318], ["O", 0.3977, 0.151, 0.513], ["O", 0.5791, 0.4185, 0.6813], ["Ge", 0.0438, 0.539, 0.808], ["Ge", 0.2946, 0.6781, 0.3716], ["Ge", 0.4352, 0.3321, 0.6411], ["H", 0.2294, 0.1556, 0.2715], ["H", 0.3614, 0.6521, 0.191], ["H", 0.158, 0.6316, 0.2182], ["H", 0.8255, 0.841, 0.2717], ["H", 0.629, 0.8715, 0.8748], ["H", 0.6499, 0.3025, 0.8977], ["H", 0.1765, 0.4276, 0.9121], ["H", 0.327, 0.8133, 0.9112]]}, "definitions": "The barrier for holes is the channel's valence edge less the insulator's, and that for electrons is the insulator's conduction edge less the channel's. By our own rule, the glass's valence edge passes over one filled level for every 20 anions, which in oxides usually puts it 0.2 to 0.7 eV under the highest, and with nitrogen can put it further. Its conduction edge passes over up to as many empty levels that are spread over fewer than ten atoms.", "run_times": ["r²SCAN and HSE06 on the channel in our DFT code, 2 runs (3 to 12 atoms): 24 to 45 s each on 16 vCPUs (AMD EPYC, Intel Xeon).", "melt, quench and vibrations of the glass with PET-MAD, 6 runs (115 atoms): 2,161 to 2,364 s each on 4 vCPUs (AMD EPYC).", "r²SCAN relaxation of the glass in our DFT code, 6 runs (115 atoms): 174 to 769 s each on 16 vCPUs (AMD EPYC, Intel Xeon).", "levels of the glass in our DFT code, once with HSE06 and twice with dielectric-dependent PBE0, 6 runs (115 atoms): 509 to 985 s each on 16 vCPUs (AMD EPYC, Intel Xeon).", "melt and quench of the film with PET-MAD, 16 runs (142 atoms): 1,406 to 2,376 s each on 4 vCPUs (AMD EPYC, Intel Xeon).", "relaxation of the sheet on the film with PET-MAD and D3, 16 runs (178 atoms): 425 to 786 s each on 4 vCPUs (AMD EPYC).", "r²SCAN+rVV10 relaxation of the stack in our DFT code, 16 runs (178 atoms): 83 to 462 s each on 16 vCPUs (AMD EPYC, Intel Xeon)."]}